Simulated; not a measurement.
{"formula": "Ti6PdSb2", "space_group": "P-62m", "property": "electric field gradients and quadrupole couplings", "method": {"name": "r²SCAN", "program": "our DFT code", "known_error": "In our tests on 74 crystals, 83 quadrupole couplings of various elements lay typically 10% from the measured ones, and within 25% four times in five, though small ones can be far off."}, "notes": ["The gradients are for atoms at rest. Vzz is the tensor's principal value of largest size. A coupling is the size of eQVzz/h, for the isotope's tabulated quadrupole moment Q (Stone, IAEA, INDC(NDS)-0833, 2021). A site's number counts its element's sites in the structure's order.", "Spin–orbit coupling is left out, which can move the gradients at and beside Sb. In our tests it moved some heavy elements' by next to nothing, and Bi's in Bi₂Se₃ by over half.", "The gradient at Pd is what is left of large parts that cancel. In our repeats of gradients over 0.3 × 10²¹ V/m² that passed our other checks, our DFT code's and VASP's sizes differed by over a quarter at 3 of 36 sites of Pd and 12 of 55 of Pt."], "caution": "Some of these results are doubtful; see the notes after them.", "values": {"sites": {"Ti1": {"Vzz_1e21_V_per_m2": 3.1, "asymmetry": 0.85, "isotope": "49Ti", "quadrupole_coupling_size_MHz": 18.5, "highest_NQR_line_MHz": 3.66}, "Ti2": {"Vzz_1e21_V_per_m2": 1.24, "asymmetry": 0.91, "isotope": "49Ti", "quadrupole_coupling_size_MHz": 7.4, "highest_NQR_line_MHz": 1.44}, "Pd": {"Vzz_1e21_V_per_m2": 15.3, "asymmetry": 0.0, "isotope": "105Pd", "quadrupole_coupling_size_MHz": 245, "highest_NQR_line_MHz": 73.4}, "Sb": {"Vzz_1e21_V_per_m2": 6.55, "asymmetry": 0.0, "Vzz_axis": "along c", "isotope": "121Sb", "quadrupole_coupling_size_MHz": 86.0, "highest_NQR_line_MHz": 25.8}}}, "structure": {"cell": {"a": 7.352, "c": 3.466}, "sites": [["Ti", "3f", 0.4017, 0, 0], ["Ti", "3g", 0.7477, 0, 0.5], ["Pd", "1a", 0, 0, 0], ["Sb", "2d", "1/3", "2/3", 0.5]], "relaxed_in": "r²SCAN", "starting_structure": "a calculated one from the Open Quantum Materials Database"}, "ground_state": {"method": "r²SCAN", "program": "our DFT code", "energy_above_hull_meV_per_atom": 45, "magnetic_order": "none"}, "notes_on_the_results": {"notes": ["By Löwdin's projections, Sb's p orbital along the axis of Vzz holds 1.23 electrons, and the two across it 1.32 each on average. These counts move charge from anions to cations, so they compare only between sites with like neighbours, and to about 0.03 electron. In our tests an imbalance of under 0.2 electron followed the gradient poorly.", "At Ti1, Ti2 and Pd, a coarser mesh of k-points may change the gradient by up to a quarter, or by 0.04 × 10²¹ V/m² where it is small.", "Where the asymmetry is near 1, Vzz's sign and axis say little."]}, "run_times": {"this_property": ["Our DFT code, r²SCAN single point with electric field gradients (9 atoms, 2,904 k-points): 19 s on 16 vCPUs (AMD EPYC).", "Our DFT code, r²SCAN single point with electric field gradients (9 atoms, 1,458 k-points): 38 s on 4 vCPUs (AMD EPYC).", "Our DFT code, r²SCAN single point (9 atoms, 686 k-points): 30 s on 4 vCPUs (AMD EPYC).", "Together these used 9.6 vCPU-minutes."]}}